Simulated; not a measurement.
{"formula": "SrCa3O4", "space_group": "Pm-3m", "property": "Seebeck coefficient against doping and temperature", "of": {"carriers": "holes"}, "method": {"name": "Boltzmann equation at a constant relaxation time, on r²SCAN's bands with spin–orbit coupling", "program": "The DFT code and BoltzTraP2 26.3.1", "known_error": "In our only tests with gaps over 1 eV in r²SCAN, on three oxides and TiCoSb, whose gaps reach 2.2 eV, it fell short of all 14 measured coefficients, typically by a third."}, "notes": ["BoltzTraP2 interpolated the bands from 109 k-points that symmetry leaves distinct, and misses further points near the edges by about 1 meV.", "Each mass is that of one parabolic band with as many holes and the same conductivity or Seebeck coefficient.", "While one sign of carrier conducts, the coefficient depends on how the relaxation time changes with energy, and not on its length. The second set of values has scattering in proportion to the density of states, which in doped crystals missed measurements by more, nearly always falling short, and sometimes had the wrong sign.", "Doping only moves the Fermi level in the static crystal's bands, which is crude at 10²¹ per cm³. Phonon drag and polarons are left out, and whether the crystal can be so doped or so heated isn't calculated.", "The remaining notes are on the crystal's structure and ground state.", "The gap in r²SCAN is typically 20 to 30% too narrow, by our tests."], "caution": "Some of these results are doubtful; see the notes after them.", "values": {"net_doping_per_cm3": [1e+18, 1e+19, 1e+20, 1e+21], "seebeck_coefficient_microvolt_per_K": {"300 K": [661, 464, 276, 138], "600 K": [794, 596, 400, 217], "900 K": [848, 650, 452, 259]}, "seebeck_coefficient_with_scattering_by_density_of_states_microvolt_per_K": {"300 K": [564, 367, 182, 66], "600 K": [698, 500, 307, 150], "900 K": [781, 583, 387, 209]}, "conductivity_over_relaxation_time_1e18_per_ohm_m_s": {"300 K": [0.018, 0.18, 1.8, 17], "600 K": [0.017, 0.17, 1.7, 17], "900 K": [0.017, 0.17, 1.7, 17]}, "fermi_level_below_the_valence_band_top_eV": {"300 K": [-0.13, -0.07, 0.0, 0.09], "600 K": [-0.32, -0.2, -0.08, 0.06], "900 K": [-0.55, -0.37, -0.19, 0.01]}, "conductivity_mass_in_electron_masses": {"300 K": [1.6, 1.6, 1.6, 1.7], "600 K": [1.6, 1.6, 1.6, 1.7], "900 K": [1.7, 1.7, 1.7, 1.7]}, "seebeck_mass_in_electron_masses": {"300 K": [3.7, 3.7, 3.9, 5.4], "600 K": [5.1, 5.1, 5.2, 5.6], "900 K": [5.2, 5.2, 5.2, 5.2]}, "highest_power_factor_over_relaxation_time_1e10_W_per_m_K2_s": {"300 K": 32, "600 K": 80, "900 K": 110}, "doping_at_that_power_factor_per_cm3": {"300 K": 1e+21, "600 K": 1e+21, "900 K": 1e+21}, "seebeck_coefficient_at_that_power_factor_microvolt_per_K": {"300 K": 138, "600 K": 217, "900 K": 259}, "gap_of_these_bands_eV": 3.86}, "structure": {"cell": {"a": 4.901}, "sites": [["Sr", "1a", 0, 0, 0], ["Ca", "3c", 0, 0.5, 0.5], ["O", "1b", 0.5, 0.5, 0.5], ["O", "3d", 0.5, 0, 0]], "relaxed_in": "r²SCAN", "starting_structure": "a calculated one from the Materials Project"}, "ground_state": {"method": "r²SCAN", "program": "dft", "energy_above_hull_meV_per_atom": 45, "magnetic_order": "none"}, "notes_on_the_results": {"notes": ["The bands have a gap of 3.86 eV, against a gap of 3.90 eV without spin–orbit coupling.", "Within 0.3 eV of their top, the valence bands have maxima at Γ (one valley, shared by 2 bands) and at Γ (one valley, 0.10 eV lower).", "The highest power factor is sought among the dopings of 10¹⁷ to 10²¹ per cm³ that give the coefficient the carriers' own sign, and leave the Fermi level within 0.5 eV of the gap. At 300, 600 and 900 K it is still rising at one of those limits."]}, "run_times": {"this_property": ["r²SCAN+SOC single point with band energies, 2 runs (8 atoms, 5×5×5 k-mesh): 9 s (bands at 17 k-points) and 14 s (bands at 28 k-points) on 4 vCPUs (AMD EPYC).", "r²SCAN+SOC single point with band energies (8 atoms, 5×5×5 k-mesh, bands at 88 k-points): 13 s on 16 vCPUs (AMD EPYC).", "BoltzTraP2, band interpolation and Boltzmann transport (8 atoms, 13 bands, 109 irreducible k-points): 7 s on 4 vCPUs (AMD EPYC).", "BoltzTraP2, band interpolation and search for valleys (8 atoms, 13 bands, 109 irreducible k-points): 4 s on 4 vCPUs (AMD EPYC).", "Together these used 5.7 vCPU-minutes."]}}